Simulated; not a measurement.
{"formula": "NaErO2", "space_group": "C2/c", "property": "point defect", "of": {"defect": "Tm on Na's site", "site": ["Na", "4e", 0, 0.8198, 0.25]}, "method": {"name": "HSE06 supercell at one k-point, with the atoms held where r²SCAN left them after a search in PBEsol, and corrected for its size, with the 4f electrons of Tm held in the core, as many as Tm³⁺ has", "program": "VASP 6.6.1, with our DFT code for the band gap and the permittivities, and pydefect 0.10.1 for the correction", "known_error": "This sort of defect wasn't checked systematically, but donors' levels deeper than 0.1 eV were 0.3 eV from measured ones on average, and anion vacancies' 0.5 eV; any level at which the 4f shell of Tm gains or loses an electron is missing, and so is any charge that needs one."}, "notes": ["The 4f electrons of Tm are held in the core, so any band edge, level or trapping that they would bring is left out.", "Each charge's spin was chosen at a k-point that splits degenerate levels, and in PBEsol unless another came close there, so a higher one may be the true one. Only the nearest neighbours are listed, so longer bonds may be left out.", "The remaining notes are on the crystal's structure and ground state.", "Er is calculated as trivalent, with its 4f electrons held in the core, so their moment and levels are left out. Its PAW file is pslibrary's, regenerated with an added f projector that was set by agreement with VASP.", "The gap in r²SCAN is usually too narrow, but the 4f levels that are left out, above all Pr's and Tb's, can really lie inside a wide gap, and make the real one narrower still."], "caution": "Some of these results are doubtful; see the notes after them.", "structure": {"cell": {"a": 6.565, "b": 13.037, "c": 5.847, "beta": 122.92}, "sites": [["Na", "4e", 0, 0.0557, 0.25], ["Na", "4e", 0, 0.8198, 0.25], ["Er", "4e", 0, 0.3067, 0.25], ["Er", "4e", 0, 0.5672, 0.25], ["O", "8f", 0.2056, 0.4365, 0.2082], ["O", "8f", 0.2296, 0.3119, 0.7099]], "relaxed_in": "r²SCAN", "starting_structure": "a measured one from the Crystallography Open Database"}, "values": {"host_band_gap_eV": 5.87, "stable_charges": null, "transition_levels": [{"charges": "+2/+1", "above_valence_band_eV": null, "below_conduction_band_eV": null}, {"charges": "+1/-1", "above_valence_band_eV": null, "below_conduction_band_eV": null}]}, "ground_state": {"method": "r²SCAN", "program": "our DFT code", "energy_above_hull_meV_per_atom": 0, "magnetic_order_without_4f_moments": "none"}, "notes_on_the_results": {"notes": ["Charges from +2 to −4 were calculated, in a supercell of 64 atoms whose images lie 9.8 Å apart. There, at one mean-value k-point, away from Γ, VASP relaxed 28 defect structures with PBEsol, and then, with r²SCAN, the best at each charge that the defect held. A relaxation stops, often at its first step in the second functional, once it is predicted to gain under 4 meV more in the first or 8 meV in the second, and that gain is counted. One that runs out of steps may have up to 50 meV left. The size correction (after Kumagai and Oba) uses a static permittivity of 10.8 to 19.1 by axis. Of two sites it is on the one that is lowest at a charge of +2, by 0.10 eV in PBEsol. Its other charges were started only there, and on another site its levels may differ.", "VASP then ran HSE06 on three of the defect's structures and on the perfect cell, with the atoms held. Those are the states that were stable in r²SCAN or might become so, and the hybrid hasn't tested any other charge. The valence-band top is the perfect cell's highest level, moved by r²SCAN's step from its k-point to the true top, and the gap of 5.9 eV is HSE06's by our DFT code. The 4f electrons of Er are held in the core, so any band edge, level or trapping that they would bring is left out.", "As the Fermi level rises through the gap, the defect's charge seems to go from +2 to +1, then −1. (+2/+1) isn't settled: at a charge of +1, the study in r²SCAN, with self-interaction taken out, traps its electron, and the hybrid binds it less than that study does, and by under 0.6 eV if at all, on a structure from that study. (+1/−1) isn't settled: at a charge of +1, the study in r²SCAN, with self-interaction taken out, traps its electron, and the hybrid binds it less than that study does, and by under 0.6 eV if at all, on a structure from that study. The charge of −1 may not be stable at all, since the state at a charge of 0 may lie lower.", "Counting from the valence-band top, the study from r²SCAN's energies, in the same gap, has (+2/+1) at 4.77 eV; (+1/0) not settled. That study's energy at a charge of +1 isn't plain r²SCAN's, whose self-interaction tends to spread a carrier. The trapped electron's energy is taken from its orbital, as calculated in the same structure without that carrier. Not all of that study's levels are settled.", "At a charge of +2, it has 6 O at 2.22 to 2.46 Å, where Na had 6 O at 2.37 to 2.65 Å. At a charge of −1, with three unpaired electrons and 31% of the atoms' spin on one Tm, it has 6 O at 2.35 to 2.51 Å, where Na had 6 O at 2.37 to 2.65 Å.", "With self-interaction taken out, the study in r²SCAN traps an electron 1.10 eV from the conduction-band bottom, at a charge of +1. Methods can differ by half an eV or more on such a carrier, even on one structure.", "These further numbers aren't settled. A state at a charge of +1 isn't counted, since a carrier is bound less than in r²SCAN with its self-interaction taken out. If it is counted, then by HSE06's own states, at +2, +1 and −1, (+2/+1) lies 0.48 eV below the conduction-band bottom, and (+1/−1) lies 0.04 eV below the conduction-band bottom.", "HSE06 often makes so wide a gap too narrow, by a few tenths of an eV or, in the widest, by over 2 eV, so levels may lie further from one edge or both than is given, and one just inside the true gap may be missed."]}, "run_times": {"this_property": ["Our DFT code, r²SCAN single point (16 atoms, 48 k-points): 14 s on 4 vCPUs (AMD EPYC).", "Our DFT code, HSE06 single point with band energies (16 atoms, 36 k-points, bands at 2 k-points): 74 s on 16 vCPUs (AMD EPYC).", "Our DFT code, r²SCAN single point with band energies (16 atoms, 90 k-points, bands at 4 k-points): 19 s on 4 vCPUs (AMD EPYC).", "Our DFT code, r²SCAN DFPT Γ-point phonons, permittivity and Born charges with their ground state (16 atoms, 48 k-points, 576-point k-mesh for the field's response in a reduced basis): 6.7 min on 16 vCPUs (AMD EPYC).", "pydefect, finite-size charge corrections, 36 runs: 2 to 4 s each on 4 vCPUs, summing to 81 s.", "Its runs, timed or not, include those on the perfect crystal, and the semilocal search for the defect's structures."]}}